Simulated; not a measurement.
{"formula": "Mo2Rh9Cu", "space_group": "P4/mmm", "property": "Bader charges", "method": {"name": "r²SCAN, with Bader's analysis of the density", "program": "our DFT code", "known_error": "In our tests on over 100 crystals, our DFT code's and VASP's mean charges of an element differed by 0.01 e in the median, and by about 0.3 e at most, in perchlorates, where our DFT code's match a calculation with all the electrons."}, "notes": ["Sites are numbered by element in the order of the structure's list, and are given only where an element's atoms differ by 0.05 e or more.", "A Bader charge is not an oxidation state: in a salt it's usually smaller, and in an alloy it also counts how the atoms share the space.", "Our own script averages the atoms' charges, and gives any maximum of the density on a bond between two like atoms of a non-metal or metalloid to those atoms.", "Electrons between the atoms, as in an electride, count as an atom's unless the density has a maximum there."], "values": {"mean_charges_e": {"Mo": 1.07, "Rh": -0.26, "Cu": 0.22}, "charges_of_unlike_sites_e": {"Rh1": -0.15, "Rh2": -0.33, "Rh3": -0.32, "Rh4": -0.23}, "mean_basin_volumes_Å3": {"Mo": 12.3, "Rh": 14.5, "Cu": 10.9}}, "structure": {"cell": {"a": 3.816, "c": 11.381}, "sites": [["Mo", "2g", 0, 0, 0.3251], ["Rh", "1c", 0.5, 0.5, 0], ["Rh", "2e", 0, 0.5, 0.5], ["Rh", "2h", 0.5, 0.5, 0.3345], ["Rh", "4i", 0, 0.5, 0.1682], ["Cu", "1a", 0, 0, 0]], "relaxed_in": "r²SCAN", "starting_structure": "a calculated one from the Alexandria database"}, "ground_state": {"method": "r²SCAN", "program": "our DFT code", "energy_above_hull_meV_per_atom": 18, "magnetic_order": "none"}, "run_times": {"this_property": ["Our DFT code, r²SCAN single point with Bader charges (12 atoms, 486 k-points): 68 s on 4 vCPUs (Intel Xeon)."]}}